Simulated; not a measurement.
{"formula": "AgMgGe2O6", "space_group": "C2/c", "property": "refractive index and optical absorption", "method": {"name": "r²SCAN by independent particles, moved to HSE06's gap, without excitons, local fields, phonons or spin–orbit coupling", "program": "dft", "known_error": "We have no test on magnets, and in our tests on 54 other crystals with direct gaps over 1.2 eV, it missed the refractive index measured below the gap by 3% on average."}, "notes": ["The onsets share the error of HSE06's gap. We have no test on such magnets, and in our tests on 44 magnetic insulators of 3d metals HSE06 missed the measured gap by 0.7 eV on average.", "The remaining notes are on the crystal's structure and ground state.", "r²SCAN can choose the wrong magnetic order, or give one to a crystal that really has none."], "caution": "Some of these results are doubtful; see the notes after them.", "values": {"refractive_index_at_long_wavelengths": 2.04, "electronic_permittivity": 4.17, "refractive_index_at_589_nm": 2.2, "refractive_index_at_589_nm_by_polarisation": {"at 27° from a": 1.84, "along b": 2.22, "at 38° from c": 2.49}, "birefringence_at_long_wavelengths": 0.332, "birefringence_at_589_nm": 0.652, "abbe_number": null, "onset_of_direct_absorption_at_1_per_μm_eV": 1.98, "onset_above_band_gap_eV": 0.02, "onset_of_direct_absorption_at_10_per_μm_eV": 2.32, "direct_absorption_at_589_nm_per_μm": 7.5, "efficiency_of_an_ideal_solar_cell_0.5_μm_thick_by_direct_absorption_percent": 18.9}, "structure": {"cell": {"a": 9.822, "b": 9.718, "c": 5.148, "beta": 101.56}, "sites": [["Ag", "4e", 0, 0.0961, 0.25], ["Mg", "4e", 0, 0.7248, 0.25], ["Ge", "8f", 0.1983, 0.4093, 0.2954], ["O", "8f", 0.1141, 0.279, 0.1097], ["O", "8f", 0.1203, 0.1099, 0.6416], ["O", "8f", 0.1485, 0.4336, 0.6102]], "relaxed_in": "r²SCAN", "starting_structure": "a calculated one from the Alexandria database"}, "ground_state": {"method": "r²SCAN", "program": "dft", "energy_above_hull_meV_per_atom": 85, "magnetic_order": "antiferromagnetic"}, "notes_on_the_results": {"notes": ["Every transition is moved up by 1.28 eV, which makes the least direct gap 1.96 eV, as in HSE06. That is also its band gap.", "The transition across r²SCAN's least direct gap is forbidden or nearly so: its Kane energy 2|p|²/m is under 0.01 eV. No transition at that point up to 3.0 eV higher has a mean Kane energy of 1 eV.", "The polarisations' onsets lie close together: their spread, from where one reaches 1 per μm to where all do, is 0.07 eV.", "Up to 9 eV, the mean ε₂, smoothed by 0.1 eV, has peaks of 4.1 at 2.4 eV, 2.9 at 3.5 eV and 2.1 at 4.4 eV.", "Light of 589 nm lies above the direct gap, so the index there is the real part of a complex one, which we haven't tested and which can change fast with the wavelength. The mean index doesn't rise from 656 nm to 486, where it is 2.31 and 1.27, so it has no Abbe number.", "The mean indices, the absorption, its onsets and the efficiency are from n and k averaged over the three principal polarisations, whose permittivities are the eigenvalues of the complex tensor. The electronic permittivity is the mean of those eigenvalues in the static limit, and so needn't be the mean index squared. At 589 nm the three polarisations have indices of 2.13, 2.22 and 2.25, and coefficients 4πk/λ of 7.8, 2.3 and 13 per μm. The principal polarisations aren't all linear here, so their indices differ from those of linear ones, which give the birefringence. Where the polarisations differ much, a real film or powder can be far from their mean, depending on its grains' size and orientation.", "Sunlight (AM1.5G) offers 15.6 mA/cm² above the band gap of 1.96 eV, of which a film 500 nm thick on a mirror, with no reflection at its front, absorbs 12.5. With only the radiative loss of a perfect absorber with that gap, a film's efficiency would be 18.9%. That is as uncertain as the absorption near the edge.", "At photon energies where a polarisation has a negative ε₁ and an ε₂ under 0.05, it reflects light and hardly absorbs it, so its k counts as zero in the absorption, the onsets and the efficiency.", "The shift exceeds the gap that it corrects, so the strength of the absorption near the edge is uncertain. Where that absorption is strong, the index is uncertain too, even at long wavelengths. In a magnet one shift for all transitions is crude, and those within an ion's own shell, which colour many such crystals, are missing.", "The remaining notes are on the crystal's structure and ground state.", "Without a U, the gap in r²SCAN of a compound with moments on an open d shell can be several times too narrow."]}, "run_times": {"this_property": ["HSE06 single point with band energies (40 atoms, 16 k-points, bands at 8 k-points, spin-polarised): 50 s on 32 vCPUs (AMD EPYC).", "r²SCAN single point with independent-particle optics (40 atoms, 80 k-points, 295 bands, k·p interpolation between the k-points, spin-polarised): 2.7 min on 16 vCPUs (AMD EPYC).", "r²SCAN single point with independent-particle optics (40 atoms, 80 k-points, 1 k-point for the optics, 50 empty bands, spin-polarised): 54 s on 16 vCPUs (AMD EPYC).", "Together these used 84 vCPU-minutes."]}}